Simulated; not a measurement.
{"formula": "SrCu8P4", "space_group": "I4/m", "property": "Bader charges", "method": {"name": "r²SCAN, with Bader's analysis of the density", "program": "our DFT code", "known_error": "In our tests on over 100 crystals, our DFT code's and VASP's mean charges of an element differed by 0.01 e in the median, and by about 0.3 e at most, in perchlorates, where our DFT code's match a calculation with all the electrons."}, "notes": ["Sites are numbered by element in the order of the structure's list, and are given only where an element's atoms differ by 0.05 e or more.", "A Bader charge is not an oxidation state: in a salt it's usually smaller, and in an alloy it also counts how the atoms share the space.", "Our own script averages the atoms' charges, and gives any maximum of the density on a bond between two like atoms of a non-metal or metalloid to those atoms.", "Electrons between the atoms, as in an electride, count as an atom's unless the density has a maximum there."], "values": {"mean_charges_e": {"Sr": 1.5, "Cu": 0.23, "P": -0.84}, "charges_of_unlike_sites_e": {"Cu1": 0.2, "Cu2": 0.26}, "mean_basin_volumes_Å3": {"Sr": 19.8, "Cu": 11.9, "P": 19.6}}, "structure": {"cell": {"a": 10.079, "c": 3.804}, "sites": [["Sr", "2a", 0, 0, 0], ["Cu", "8h", 0.0152, 0.3659, 0], ["Cu", "8h", 0.2282, 0.662, 0], ["P", "8h", 0.2376, 0.4265, 0]], "relaxed_in": "r²SCAN", "starting_structure": "a calculated one, made by putting other elements into a structure from the Materials Project or the Crystallography Open Database and relaxing it with the learned potential PET-OMat"}, "ground_state": {"method": "r²SCAN", "program": "our DFT code", "energy_above_hull_meV_per_atom": 3, "magnetic_order": "none"}, "run_times": {"this_property": ["Our DFT code, r²SCAN single point with Bader charges (13 atoms, 648 k-points): 32 s on 16 vCPUs (AMD EPYC)."]}}